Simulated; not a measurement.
{"formula": "Zr3GeO8", "space_group": "I-42m", "property": "point defect", "of": {"defect": "Zr on Ge's site"}, "method": {"name": "HSE06 supercell at one k-point, with the atoms relaxed from where r²SCAN left them after a search in PBEsol, and corrected for its size, with r²SCAN's changes of energy in a larger supercell of 144 atoms", "program": "VASP 6.6.1, with our DFT code for the band gap and the permittivities, and pydefect 0.10.1 for the correction", "known_error": "This sort of defect wasn't checked systematically, but donors' levels deeper than 0.1 eV were 0.3 eV from measured ones on average, and anion vacancies' 0.5 eV; those tests had no larger supercell and no relaxation in the hybrid."}, "notes": ["Charges from +2 to −2 were calculated, in a supercell of 60 atoms whose images lie 9.5 Å apart. There, at one mean-value k-point, away from Γ, VASP relaxed 17 defect structures with PBEsol, and then, with r²SCAN, the best at each charge that the defect held. A relaxation stops, often at its first step in the second functional, once it is predicted to gain under 4 meV more in the first or 8 meV in the second, and that gain is counted. One that runs out of steps may have up to 50 meV left. The size correction (after Kumagai and Oba) uses a static permittivity of 16 to 27 by axis.", "Where Zr has a partly filled d or f shell, its levels are less sure, since its starting structures and spins are r²SCAN's, and a hybrid too can misplace such a shell.", "An electron that might trap itself beside it wasn't sought. This Zr has no valence electron left to give once the defect's charge is 0, so at +2 the further holes are on the host's atoms, some of which may have formed a new bond. Only the nearest neighbours are listed, so longer bonds may be left out.", "The remaining notes are on the crystal's structure and ground state.", "The gap in r²SCAN is typically 20 to 30% too narrow, by our tests."], "caution": "Some of these results are doubtful; see the notes after them.", "values": {"host_band_gap_eV": 5.72, "stable_charges": null, "transition_levels": [{"charges": "+2/0", "above_valence_band_eV": 0.75, "below_conduction_band_eV": 4.97}, {"charges": "0/-2", "above_valence_band_eV": null, "below_conduction_band_eV": null}]}, "structure": {"cell": {"a": 5.015, "c": 10.493}, "sites": [["Zr", "2a", 0, 0, 0], ["Zr", "4d", 0, 0.5, 0.25], ["Ge", "2b", 0, 0, 0.5], ["O", "8i", 0.1961, 0.1961, 0.1598], ["O", "8i", 0.2132, 0.2132, 0.4113]], "relaxed_in": "r²SCAN", "starting_structure": "a measured one from the Crystallography Open Database"}, "ground_state": {"method": "r²SCAN", "program": "our DFT code", "energy_above_hull_meV_per_atom": 2, "magnetic_order": "none"}, "notes_on_the_results": {"notes": ["VASP then relaxed the perfect cell and five of the defect's structures in HSE06, on the same lattice. The perfect cell's atoms hardly moved. The valence-band top is the perfect cell's highest level, moved by r²SCAN's step from its k-point to the true top, and the gap of 5.7 eV is HSE06's by our DFT code.", "The study in r²SCAN has these doubts. At a charge of −2, but for the move of the conduction-band bottom to HSE06's, electrons are bound hardly more deeply than in the perfect crystal, if at all, and may lie on the host. So that charge isn't counted. Whether a charge more negative than 0 is stable isn't known, since that turns on an energy that this method can't give. The hybrid started only from its structures, so a level beside a charge of −2 isn't settled here either.", "With r²SCAN, VASP also relaxed the states that are stable or nearly so in a larger supercell, of 144 atoms whose images lie 11.9 Å apart, and corrected them likewise. That changed their energies by +0.03 eV at +2, +0.02 eV at +1, 0.00 eV at 0, −0.04 eV at −1 and −0.04 eV at −2. HSE06 wasn't run in that cell, and its energies at those charges are given the same changes.", "As the Fermi level rises through the gap, the defect's charge seems to go from +2 to 0, then −2. (+2/0) lies 0.75 eV above the valence-band top and 4.97 eV below the conduction-band bottom. It takes more than one electron at once (negative U), and there the charge +1 lies 0.44 eV higher. (0/−2) isn't settled, and came out 5.03 eV above the valence-band top and 0.69 eV below the conduction-band bottom. It takes more than one electron at once (negative U), and there the charge −1 lies 0.61 eV higher.", "Counting from the valence-band top, the study from r²SCAN's energies, in the same gap, has (+2/0) at 0.63 eV; (0/−2) at 5.07 eV. Not all of that study's levels are settled.", "At a charge of 0, it has 4 O at 1.99 Å, where Ge had 4 O at 1.77 Å. At a charge of −2, it has 4 O at 1.99 Å, where Ge had 4 O at 1.77 Å. At a charge of +2, it has 5 O at 1.96 to 2.19 Å, where Ge had 4 O at 1.77 Å, and lies 0.3 Å off the site, and one O atom has moved 1.1 Å off its site.", "The defect's own relaxation in HSE06 gained 0.04 eV at +2, 0.02 eV at +1, 0.02 eV at 0, 0.03 eV at −1 and 0.03 eV at −2.", "The following capture's numbers are only for information, and aren't settled, since one of its two states isn't counted as stable. At a charge of +2 the defect can capture an electron from the conduction-band bottom, which frees 4.53 eV. The atoms then move, by 7.9 amu^½ Å in mass-weighted distance, and give 4.00 eV to phonons, so the emission peaks at 0.54 eV. Of that relaxation, 0.29 eV is the correction for the cell's size, mostly for the ions' polarisation beyond it. The motion and its forces are only those within the cell. By the forces that set off that motion, the phonons' mean energy is 60 meV, and so the Huang–Rhys factor is 67. That makes the band 1.15 eV wide at half its height in the cold, and 1.27 eV at 300 K. The two states' parabolas cross 0.02 eV up, which is the classical barrier to capture without light. Any error in HSE06's gap passes into these energies. This capture is at the level (+2/+1), 1.19 eV above the valence-band top and 4.53 eV below the conduction-band bottom. That isn't among the levels above, since the state at a charge of +1 misses being stable by 0.44 eV where it comes nearest. In that state, with one unpaired electron and 81% of the atoms' spin on two O, it has 4 O at 2.00 Å, where Ge had 4 O at 1.77 Å.", "In the study in r²SCAN, but for the move of the valence-band top to HSE06's, the last hole at a charge of +2 is bound hardly more deeply, if at all, than one that traps itself in the perfect crystal, which gains 0.42 eV with its self-interaction avoided. So it may belong or pass to the host, and that charge may not be stable. HSE06 often makes so wide a gap too narrow, by a few tenths of an eV or, in the widest, by over 2 eV, so levels may lie further from one edge or both than is given, and one just inside the true gap may be missed."]}, "run_times": {"this_property": ["Our DFT code, r²SCAN single point (12 atoms, 75 k-points): 4 s on 4 vCPUs (AMD EPYC 9R45).", "Our DFT code, HSE06 single point with band energies (12 atoms, 75 k-points, bands at 6 k-points): 53 s on 16 vCPUs (AMD EPYC).", "Our DFT code, r²SCAN single point with band energies (12 atoms, 147 k-points, bands at 4 k-points): 10 s on 4 vCPUs (Intel Xeon 6975P-C).", "Our DFT code, r²SCAN DFPT Γ-point phonons, permittivity and Born charges with their ground state (12 atoms, 75 k-points, 75-point k-mesh for the density and further k-points of its own for the field's response): 77 s on 4 vCPUs (Intel Xeon Platinum 8488C).", "pydefect, finite-size charge corrections, 30 runs: 2 to 3 s each on 4 vCPUs, summing to 61 s.", "Its runs, timed or not, include those on the perfect crystal, and the semilocal search for the defect's structures."]}}